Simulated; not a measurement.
{"formula": "NbRh3Zn2", "space_group": "Cmmm", "property": "plasma frequency and Fermi velocity", "method": {"name": "r²SCAN", "program": "The DFT code and BoltzTraP2 26.3.1", "known_error": "In our tests on 28 metals, its plasma frequencies missed the measured ones by 13% in the median and were mostly too high, most of all in the magnets Fe and FeSn, at 1.7 and 2.6 times the measured."}, "notes": ["BoltzTraP2 interpolated the bands from 10590 irreducible k-points. The sums over the Fermi surface are at 300 K, without spin–orbit coupling. The plasma frequency is Drude's, unscreened. All electrons are taken to have one mean free path λ, which isn't calculated. Correlations that make electrons heavier are left out."], "values": {"plasma_frequency_eV": 2.24, "rms_fermi_velocity_1e5_m_per_s": 3.19, "resistivity_times_mean_free_path_1e-16_ohm_m2": 35.7, "lowest_plasma_frequency_eV": 1.9, "highest_plasma_frequency_eV": 2.45, "resistivity_times_mean_free_path_along_best_axis_1e-16_ohm_m2": 31.1, "resistivity_times_mean_free_path_along_worst_axis_1e-16_ohm_m2": 46.9}, "structure": {"cell": {"a": 4.347, "b": 13.03, "c": 6.023}, "sites": [["Nb", "4i", 0, 0.1575, 0], ["Rh", "4k", 0, 0, 0.2609], ["Rh", "8n", 0, 0.3318, 0.2488], ["Zn", "2b", 0.5, 0, 0], ["Zn", "2c", 0.5, 0, 0.5], ["Zn", "4j", 0, 0.1697, 0.5]], "relaxed_in": "r²SCAN", "starting_structure": "a calculated one from the Alexandria database"}, "ground_state": {"method": "r²SCAN", "program": "dft", "energy_above_hull_meV_per_atom": 15, "magnetic_order": "none"}, "notes_on_the_results": {"notes": ["The plasma frequency is 2.45 eV along b, 2.34 along a and 1.90 along c, with a root mean square of 2.24. On their own k-mesh, these sums have 0.27 states per eV and atom at the Fermi level.", "The resistivity times λ is 31.1 × 10⁻¹⁶ Ω m² along b, 32.7 along a and 46.9 along c, with a harmonic mean of 35.7."]}, "run_times": {"this_property": ["r²SCAN single point with band energies, 24 runs (12 atoms, 270 k-points): from 12 s (bands at 516 k-points) to 89 s (bands at 1,059 k-points) on 16 vCPUs, summing to 14 min.", "BoltzTraP2, band interpolation and Boltzmann transport, 4 runs (12 atoms): from 4 s (7 bands, 88 irreducible k-points) to 11 s (7 bands, 1,296 irreducible k-points) on 4 vCPUs (AMD EPYC), summing to 26 s.", "BoltzTraP2, band interpolation and Boltzmann transport, 2 runs (12 atoms, 7 bands): 57 s (3,702 irreducible k-points) and 5.7 min (10,590 irreducible k-points) on 32 vCPUs.", "Together these used 7.2 vCPU-hours."]}}